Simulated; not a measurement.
{"formula": "In2HfI6", "space_group": "R-3", "property": "orbital make-up of the electronic states", "method": {"name": "r²SCAN+rVV10, with Löwdin's projections of the states", "program": "our DFT code", "known_error": "In our tests on 61 crystals, our DFT code and VASP agreed within 0.05 eV on a centre and 1 point on a share nine times in ten, but another choice of orbitals often changes a share by 10 to 60% of itself, and typically moves a centre by 0.1 eV, or by 0.3 for an early metal's d and 0.7 for a metal's p."}, "notes": ["Our DFT code projects the states on free atoms' orbitals, made orthogonal by Löwdin's method, and our own script averages over energy, so counts and shares are approximate.", "A shell's centre is the mean energy of the middle 80% of its filled states, over all its element's atoms, and its marks are the means around their 10% and 90% points. Its count includes its share of the bonds, so a formally empty shell has one too.", "Energies are from the valence-band top, and states are counted down to −17 eV. A shell may have gaps between its marks, so its centre is a mean and needn't be a level. Weight in a distant band can pull a mark far out, and the centre too.", "The shares of the highest filled and the lowest empty state are means over any states that are degenerate with them. Those within 0.3 eV can differ, since a flatter band nearby can outweigh that state.", "The rest of the states lies in shells that aren't named, such as most elements' outer s, or in no orbital, as between the atoms. Most metals' empty p shells aren't projected on, so their neighbours' counts and shares take in part of that weight.", "These states are calculated without spin–orbit coupling, which would split Hf 5d, I 5p and In 5p.", "The remaining notes are on the crystal's structure and ground state.", "The gap of a halide in r²SCAN+rVV10 is typically 25 to 35% too narrow, by our tests.", "With spin–orbit coupling a gap in r²SCAN+rVV10 is usually too narrow, so it needn't be nearer the real one than the gap without."], "caution": "The crystal's structure or ground state is in some doubt; see the notes after the results.", "structure": {"cell": {"a": 8.019, "c": 19.287}, "sites": [["In", "6c", 0, 0, 0.2969], ["Hf", "3a", 0, 0, 0], ["I", "18f", 0.0751, 0.3202, 0.0847]], "relaxed_in": "r²SCAN+rVV10", "starting_structure": "a calculated one, made by putting other elements into a structure from the Materials Project or the Crystallography Open Database and relaxing it with the learned potential PET-OMat"}, "values": {"filled_shells": {"In 5s": {"electrons_per_atom": 1.9, "centre_eV": -2.7, "lower_mark_eV": -4.6, "upper_mark_eV": -0.2}, "In 5p": {"electrons_per_atom": 1.0, "centre_eV": null, "lower_mark_eV": null, "upper_mark_eV": -1.2}, "Hf 5d": {"electrons_per_atom": 2.7, "centre_eV": null, "lower_mark_eV": null, "upper_mark_eV": -1.1}, "I 5p": {"electrons_per_atom": 5.2, "centre_eV": -2.17, "lower_mark_eV": -3.9, "upper_mark_eV": -0.8}}, "shares_within_0.3_eV_of_the_valence_band_top_percent": {"I 5p": 61, "In 5s": 33, "Hf 5d": 3, "In 5p": 2, "the rest": 1}, "shares_within_0.3_eV_of_the_conduction_band_bottom_percent": {"Hf 5d": 74, "I 5p": 13, "In 5p": 9, "the rest": 4}, "shares_of_the_highest_filled_state_percent": {"I 5p": 64, "In 5s": 35, "the rest": 1}, "shares_of_the_lowest_empty_state_percent": {"Hf 5d": 81, "I 5p": 8, "In 5p": 7, "the rest": 4}}, "ground_state": {"method": "r²SCAN+rVV10", "program": "our DFT code", "energy_above_hull_meV_per_atom": 12, "magnetic_order": "none"}, "notes_on_the_results": {"notes": ["Part of In 5p lies far down, among the s bands, which pull its lower mark down to −12.4 eV, and can pull its centre too, which comes out at −3.95 eV, so neither is given as a value.", "Part of Hf 5d lies far down, among the s bands, which pull its lower mark down to −9.4 eV, and can pull its centre too, which comes out at −3.11 eV, so neither is given as a value.", "The remaining notes are on the crystal's structure and ground state.", "The crystal's relaxation moved far from the starting structure.", "The crystal lies 12 meV per atom above another structure of this formula, one from OQMD in space group P2_1/c."]}, "run_times": {"this_property": ["Our DFT code, r²SCAN+rVV10 single point with density of states (9 atoms, 4×4×4 k-mesh, 9×9×9 k-mesh for the density of states): 33 s on 16 vCPUs (Intel Xeon)."]}}